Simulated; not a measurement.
{"property": "capture of carriers at a defect's level", "host": "Hf₀.₅Zr₀.₅O₂ in hafnia's polar orthorhombic form, with Hf and Zr in alternate (001) planes", "formula": "HfZrO4", "space_group": "Pc", "defect": "Si on a site of Hf", "symbol": "Si_Hf", "level": "(+1/0)", "series": ["Capture at the levels of Si_Hf in Hf₀.₅Zr₀.₅O₂ in hafnia's polar orthorhombic form, with Hf and Zr in alternate (001) planes", "Capture at the (+1/0) level of Si_Hf in Hf₀.₅Zr₀.₅O₂ in hafnia's polar orthorhombic form, with Hf and Zr in alternate (001) planes, alone and with a neighbouring defect", "Capture at the (+1/0) level of defects on a site of Hf in Hf₀.₅Zr₀.₅O₂ in hafnia's polar orthorhombic form, with Hf and Zr in alternate (001) planes", "Capture at the (+1/0) level of Si on a cation's site, in several hosts"], "method": "Every value is calculated by DFT, and not measured, in our plane-wave PAW DFT code. Each is under its method's name: the screened hybrid HSE06; DD-r²SCAN, which is r²SCAN with a share of 1/ε∞ = 0.205 of unscreened exact exchange; the middle-range hybrid HISS; or plain r²SCAN, whose gap is too narrow. The cell has 144 sites, on r²SCAN's lattice, with one mean-value k-point and smooth cutoffs centred on 510 eV (HSE06 and HISS) and 540 eV (DD-r²SCAN and r²SCAN). Each charge's start came from a search of many sites, shapes and spins in r²SCAN and HSE06, on an earlier build. HSE06 relaxed those starts. To find two states that a downhill path joins, one charge's structure is then given the other charge and relaxed. Each method relaxed both states at those spins, and followed each along the line through the minima, with closed shells kept unpolarised. Lower electronic states were searched for at both minima's structures, and not at the other points. The points take a looser SCF tolerance than the default, which moved a test's energy by under 0.2 meV. Where the carrier leaves its orbital on the defect, the difference of the two curves is extended as a straight line. Levels have Kumagai and Oba's correction (Phys. Rev. B 89, 195205), and count from that method's own band edges. The ions beyond the cell are added, as a second vibration that a point charge displaces, to the relaxation energies, Huang–Rhys factors, light, barriers and cross-sections. Cross-sections follow Alkauskas, Yan and Van de Walle (Phys. Rev. B 90, 075202), on each method's anharmonic curves. All take HSE06's electron–phonon coupling with the bands within 26 meV of the edge, uncorrected for the cell's charge, and a point charge's Sommerfeld factor at HSE06's harmonic mean mass. That analysis is by our own code. There is no spin–orbit coupling, dispersion term, vibrational entropy or narrowing of the gap by vibrations.", "lab_check": {"result": "This kind missed most of the marks that were set before it was compared with measurements. Only its levels passed. The figures are HSE06's, mostly for Si, Ge and GaN, and no gate oxide or silicon nitride was checked.", "levels": "Passed in HSE06 and DD-r²SCAN, and missed in the other two. 55 of 57 were found, and missed by 0.13 eV on average (10% of the gap), and by up to 0.67. DD-r²SCAN's missed by 0.13, HISS's by 0.18 and r²SCAN's by 0.28. Differences within a host missed by 0.14 eV, which is 90% of their mean size, though those over 0.2 eV had the right sign in 93% of pairs. The only three in oxides (Ga₂O₃ and ZnO) were all about 0.4 eV too shallow (34 to 71% of their depth). HSE06's gaps of GaN and AlN are 8% too narrow, and the other hybrids' 5 to 16% too wide. Oxides' gaps may be further off.", "relaxation_energies": "Missed. 20 were too large by 0.17 eV on average (53% of the measured mean), as an offset and not a factor, and the other hybrids' were larger still. In GaN about 0.07 eV of that comes from how the measured ones are defined. Changes within a host were good to 28%, and those over 0.1 eV had the right sign in 96% of pairs. Ten phonon energies were 37% too low, largely as they leave out the ions beyond the cell.", "light": "Missed. All 16 energies were too low, by 0.45 eV on average (17%; DD-r²SCAN's missed by 12% and HISS's by 11%) and by up to 1.3 in ZnO, though changes over 0.2 eV within a host all had the right sign. Ten widths in GaN were within 11% on average, but their order was unreliable.", "cross_sections": "Missed badly. 30 of 44 got a value. The 16 that release under three times their relaxation energy were off by a median factor of 10, and by up to 10⁵. The other 14 were off by a median factor of about 6,000, and by up to 10¹⁰ or more, nearly all too low, as were all 7 at attractive centres.", "barriers": "Missed. The cross-sections' own had a value for only 11, which missed by 0.02 eV on average, or as much as their size. Of the 16 classical barriers on the curves, 8 were under 0.1 eV, and the rest were 0.12 to 2.3 eV. So a high barrier or a small cross-section here doesn't show that the real capture is slow."}, "known_error": "A random sample, of 69 levels of 25 defects, was repeated in HSE06 in a cell about twice as large, at one k-point. In gaps over 2 eV the levels moved by 0.3% of the gap on average, the relaxation energies by 1.5% of their mean and the barriers by 5% of theirs. In narrower gaps those were 1.3%, 7% and 27%, the last mostly in a few cases. Cross-sections typically moved under twofold, but at worst by over 10⁵ (in Ge). By the later, fuller set of those repeats, about one in nine distances between the minima, and one in seven Huang–Rhys factors, moved by 10% or more. Searching 26 crossings in all coordinates changed their barriers by about 20% of their mean, and lowered 5 by over 0.1 eV. In a small cell, VASP's HSE06 repeated 172 sums of the two relaxation energies to 0.3% of their mean in the wider gaps, and to 0.5% in the narrower. In one more it ended in another electronic state, and was 55% higher. A barrier that rests on an extended curve is rough. Searching 61 defects again, with three times the random moves, found a lower state at 7 of their 183 stable charges (4%).", "definitions": "Q is the mass-weighted distance along the straight line from the higher charge's minimum (x = 0) to the lower's (x = 1). A charge's relaxation energy is its energy at the other's structure above its own minimum. Its phonon energy is from the cell's curvature along Q about that minimum, and its Huang–Rhys factor counts the phonons in its relaxation. A barrier on the curves is the least classical energy at which the two states meet, with the carrier at its band's edge. Tunnelling or a crossing off the line can make a real activation energy far lower, and a repulsive centre's field adds to it. Marcus's is (released − λ)²/4λ, for the mean relaxation energy λ, where the two are within twofold. A capture is inverted if it releases more than the final charge's relaxation energy. Light's energies are vertical ones, between the level and that band's edge. They're given where they lie in the gap and both charges keep the carrier on the defect, and don't show that it glows. A width is at half height, for a Gaussian. It takes one vibration along the line for all those in the cell, and so is narrower than they would give wherever soft and stiff ones both take part. A cross-section is for direct capture by many phonons alone, into one final structure, and is the coefficient over √(3kT/m), with the density-of-states mass. It leaves out capture through excited or hydrogen-like states, other vibrations, Auger capture and light, so a real one can be far larger. The carrier is taken to be in its band, though many oxides trap holes by themselves. A host's atom between the sites, with an empty site beside it, has sometimes just swung aside by about 1 Å, with its bonds whole. A small v is a vacancy.", "notes_with_values_in_HSE06_unless_they_name_another_method": ["In this host HSE06 traps a hole with no defect, about 0.35 eV from its band's edge. So a defect binds one only by as much as its level is deeper than that.", "Some of these results are doubtful; see the notes after them."], "band_gap_eV": {"HSE06": 5.62, "DD-r²SCAN": 6.33, "HISS": 6.49, "r²SCAN": 4.47}, "level_above_valence_band_eV": {"HSE06": 1.04, "DD-r²SCAN": 1.44, "HISS": 1.57, "r²SCAN": 0.37}, "distance_between_the_minima_u½Å": {"HSE06": 3.51, "DD-r²SCAN": 3.54, "HISS": 3.6, "r²SCAN": 3.26}, "longest_move_of_an_atom_Å": {"HSE06": 0.35, "DD-r²SCAN": 0.34, "HISS": 0.35, "r²SCAN": 0.32}, "part_of_each_relaxation_energy_from_ions_beyond_the_cell_eV": 0.29, "states": [{"charge": 1, "net_spin_μB": 1, "structure_in_HSE06": "One Si lies between the sites, with 4 O at 1.61 to 1.70 Å and 1 Zr at 2.93 Å. A 7-fold site of Hf is empty, 1.30 Å from the Si.", "relaxation_is_a_rough_one_from_an_extended_curve_in": "HSE06, DD-r²SCAN and r²SCAN", "relaxation_energy_eV": {"HSE06": 1.33, "DD-r²SCAN": 1.45, "HISS": 1.58, "r²SCAN": 1.1}, "phonon_energy_meV": {"HSE06": 29, "DD-r²SCAN": 30, "HISS": 30, "r²SCAN": 27}, "Huang_Rhys_factor": {"HSE06": 39.0, "DD-r²SCAN": 43.0, "HISS": 46.0, "r²SCAN": 33.0}}, {"charge": 0, "net_spin_μB": 0, "structure_in_HSE06": "One Si lies between the sites, with 4 O at 1.61 to 1.70 Å and 1 Zr at 2.92 Å. A 7-fold site of Hf is empty, 1.31 Å from the Si.", "relaxation_energy_eV": {"HSE06": 1.6, "DD-r²SCAN": 1.61, "HISS": 1.67, "r²SCAN": 1.4}, "phonon_energy_meV": {"HSE06": 29, "DD-r²SCAN": 29, "HISS": 30, "r²SCAN": 28}, "Huang_Rhys_factor": {"HSE06": 49.0, "DD-r²SCAN": 49.0, "HISS": 50.0, "r²SCAN": 43.0}}], "electron_capture": {"reaction": "Si_Hf(+1) + e⁻ → Si_Hf(0)", "centre": "attractive", "energy_released_eV": {"HSE06": 4.58, "DD-r²SCAN": 4.89, "HISS": 4.92, "r²SCAN": 4.1}, "Marcus's_barrier_eV": {"HSE06": 1.65, "DD-r²SCAN": 1.85, "HISS": 1.67, "r²SCAN": 1.61}, "emitted_light_eV": {"HSE06": 2.98, "DD-r²SCAN": 3.28, "HISS": 3.25, "r²SCAN": 2.69}, "its_width_at_0_K_eV": {"HSE06": 0.61, "DD-r²SCAN": 0.59, "HISS": 0.59, "r²SCAN": 0.59}, "doubts_on_the_cross_section": "An attractive centre often captures much faster through its hydrogen-like states.", "direct_multiphonon_cross_section_at_300_K_cm²": {"HSE06": "under 1e-24", "DD-r²SCAN": "under 1e-24", "HISS": "under 1e-24", "r²SCAN": "under 1e-24"}, "in_HSE06": {"coupling_eV_per_u½Å": 0.013, "coupling_taken_at": "Si_Hf(+1)", "Sommerfeld_factor_at_300_K": 9.2}}, "hole_capture": {"reaction": "Si_Hf(0) + h⁺ → Si_Hf(+1)", "centre": "neutral", "energy_released_eV": {"HSE06": 1.04, "DD-r²SCAN": 1.44, "HISS": 1.57, "r²SCAN": 0.37}, "barrier_rests_on_an_extended_curve_in": "HSE06, DD-r²SCAN and r²SCAN", "barrier_on_the_curves_eV": {"HSE06": 0.02, "DD-r²SCAN": 0.0, "HISS": 0.0}, "Marcus's_barrier_eV": {"HSE06": 0.03, "DD-r²SCAN": 0.0, "HISS": 0.0, "r²SCAN": 0.16}, "absorbed_light_that_frees_the_carrier_eV": {"HSE06": 2.64, "DD-r²SCAN": 3.05, "HISS": 3.24, "r²SCAN": 1.77}, "doubts_on_the_cross_section": "A value over 1.7e-14 cm² passes what s-wave scattering allows at 300 K, so it only shows that the capture is very fast.", "direct_multiphonon_cross_section_at_300_K_cm²": {"HSE06": 1e-14, "DD-r²SCAN": 2.1e-14, "HISS": 2.2e-14, "r²SCAN": 1.3e-16}, "its_range_among_the_hybrids_in_decades": 0.3, "in_HSE06": {"coupling_eV_per_u½Å": 0.024, "coupling_taken_at": "Si_Hf(+1)", "Sommerfeld_factor_at_300_K": 1.0, "coefficient_at_300_K_cm³_per_s": 7.5e-08, "cross_section_cm²": {"150 K": 1.4e-14, "450 K": 8.1e-15}, "its_activation_energy_near_300_K_eV": -0.01}}, "agreement_between_methods": {"the_level_lies": {"in the gap's lower half": "HSE06, DD-r²SCAN, HISS and r²SCAN"}, "the_lower_barrier_on_the_curves_is": {"the hole's": "HSE06, DD-r²SCAN, HISS and r²SCAN"}, "the_electron's_capture_is": {"inverted": "HSE06, DD-r²SCAN, HISS and r²SCAN"}, "the_hole's_capture_is": {"not inverted": "HSE06, DD-r²SCAN, HISS and r²SCAN"}, "range_of_λ_among_the_hybrids_as_percent_of_its_mean": 10}, "atoms_in_HSE06": {"orbital_that_takes_the_carrier": "By Löwdin's projections at x = 0.5 and one k-point, which can make like atoms differ, it has 58% on O7 (mostly p) and 22% on O9 (mostly p), and 6% on the half of the atoms that is furthest from the defect.", "bonds_and_near_distances_that_change_most_Å_from_+1_to_0": ["Zr2–O7 3.325 → 2.925", "O7–O9 2.32 → 2.71", "Zr1–O10 2.213 → 2.373", "Zr1–O7 2.144 → 1.990", "O11–Hf2 2.154 → 2.289", "O7–Hf2 2.044 → 1.950", "O1–Hf1 2.358 → 2.281"], "columns": "atom | place at x = 0, in Å from the defect's middle | move to x = 1, in Å | moments at x = 0 and 1, in μB | Bader charges likewise", "nearest_atoms": ["Si1 | -0.40 -0.33 0.40 | -0.01 -0.01 0.00 | 0.00 0.00 | 3.29 3.29", "O1 | -0.43 -1.16 -0.99 | -0.08 -0.03 0.01 | 0.01 0.00 | -1.57 -1.57", "O2 | 0.86 -0.72 1.34 | -0.01 0.00 0.00 | 0.00 0.00 | -1.56 -1.56", "O3 | -0.95 1.17 0.76 | 0.00 0.00 -0.01 | 0.00 0.00 | -1.56 -1.56", "O4 | -1.58 -1.20 1.25 | -0.01 0.00 0.01 | 0.00 0.00 | -1.55 -1.55", "O5 | 1.62 1.81 -1.77 | -0.01 0.04 0.02 | 0.01 0.00 | -1.34 -1.34", "O6 | 1.71 1.78 0.97 | 0.01 0.00 0.01 | 0.00 0.00 | -1.33 -1.33", "O7 | 2.46 -0.72 -1.19 | -0.28 -0.13 -0.16 | 0.69 0.00 | -0.89 -1.31", "O8 | -1.35 1.51 -1.77 | 0.00 0.00 -0.01 | 0.00 0.00 | -1.32 -1.33", "Hf1 | -2.33 -2.44 -0.42 | -0.01 0.00 0.00 | 0.00 0.00 | 2.76 2.76", "Zr1 | 2.73 0.42 -2.99 | -0.07 -0.09 0.11 | 0.01 0.00 | 2.75 2.75", "Zr2 | 0.12 -2.32 -2.93 | 0.03 0.03 0.04 | 0.00 0.00 | 2.75 2.76", "Hf2 | 3.04 -2.48 -0.33 | -0.03 0.14 -0.08 | 0.00 0.00 | 2.77 2.76", "O9 | 4.70 -1.34 -1.12 | 0.12 -0.05 0.01 | 0.23 0.00 | -1.25 -1.38", "O10 | 4.30 1.35 -4.23 | 0.02 0.01 0.01 | 0.00 0.00 | -1.38 -1.38", "O11 | 4.30 -3.75 0.87 | -0.01 0.01 0.00 | 0.00 0.00 | -1.39 -1.39", "O12 | 7.36 -0.71 -1.14 | 0.05 0.01 0.01 | 0.01 0.00 | -1.38 -1.38"]}, "curves_in_HSE06": {"columns": "x | Q in u½Å | the cell's energy in eV above its own minimum, of Si_Hf(+1) | of Si_Hf(0). Brackets mark a point that the curve leaves out, as one charge's electrons are changing their state there or before it, and a dash one that wasn't obtained.", "points": ["-1.33 | -4.67 | 2.610 | (7.379)", "-0.99 | -3.49 | 1.411 | 5.441", "-0.67 | -2.34 | 0.613 | 3.773", "-0.34 | -1.20 | 0.156 | 2.416", "0.00 | 0.00 | 0.000 | 1.313", "0.25 | 0.88 | 0.076 | 0.726", "0.50 | 1.75 | 0.290 | 0.316", "0.75 | 2.63 | 0.610 | 0.077", "1.00 | 3.51 | (0.980) | 0.000", "1.33 | 4.68 | (1.199) | 0.132", "1.72 | 6.02 | – | 0.590", "2.11 | 7.41 | – | 1.396", "2.53 | 8.87 | – | 2.611"]}, "host_crystal": {"primitive_cell_Å": ["0.0000 5.0511 0.0000", "-0.0077 0.0000 5.0781", "5.2654 0.0000 -0.0080"], "supercell_matrix": [[-2, 1, -1], [1, -2, -1], [-1, -2, 1]], "nearest_image_Å": 12.5, "means_over_directions_in_r²SCAN": {"optical_permittivity": 4.88, "static_permittivity": 23.6, "mean_longitudinal_optical_phonon_meV": 83}, "masses_of_one_band_and_valley_in_HSE06": {"electron": {"density_of_states": 1.8, "harmonic_mean": 1.8}, "hole": {"density_of_states": 2.5, "harmonic_mean": 1.7}}}, "notes_on_the_results": {"notes_with_values_in_HSE06_unless_they_name_another_method": ["In Si_Hf(+1), Si has left its site.", "In Si_Hf(0), Si has left its site."]}, "run_times": ["HSE06 relaxation and search for lower electronic states in our DFT code, 3 runs (144 atoms): 27 to 37 s each on one H100.", "HSE06 in our DFT code: both charges' relaxations, the points of both curves, and the searches for lower electronic states (144 atoms): 210 s on one H100.", "HSE06 relaxation of the perfect supercell, and band edges in the primitive cell, in our DFT code (144 atoms): 24 s on one H200.", "HSE06 electron–phonon couplings with the band edges in our DFT code (144 atoms): 144 s on one H100.", "DD-r²SCAN in our DFT code: both charges' relaxations, the points of both curves, and the searches for lower electronic states (144 atoms): 271 s on one H100.", "DD-r²SCAN relaxation of the perfect supercell, and band edges in the primitive cell, in our DFT code (144 atoms): 24 s on one H200.", "HISS in our DFT code: both charges' relaxations, the points of both curves, and the searches for lower electronic states (144 atoms): 301 s on one H100.", "HISS relaxation of the perfect supercell, and band edges in the primitive cell, in our DFT code (144 atoms): 34 s on one H200.", "r²SCAN in our DFT code: both charges' relaxations, the points of both curves, and the searches for lower electronic states (144 atoms): 902 s on 32 vCPUs (AMD EPYC 9755).", "r²SCAN relaxation of the perfect supercell, and band edges in the primitive cell, in our DFT code (144 atoms): 17 s on 32 vCPUs (AMD EPYC)."]}